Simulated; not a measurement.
{"material": "amorphous Al₄₆Pb₂₃Ge₁₆Zr₁₅ oxide", "family": "optical oxide films and glasses", "design": {"base": "Al", "second": "Zr", "second_percent": 15, "third": "Pb", "third_percent": 23, "fourth": "Ge", "fourth_percent": 16}, "nominal_atomic_percent": {"Al": 18.11, "Ge": 6.3, "O": 60.63, "Pb": 9.06, "Zr": 5.91}, "method": "One cell of this glass, which learned potentials quenched from the melt and DFT then relaxed. One cell's values scatter about the glass's. Springs kept the hot anions from pairing. So fast a quench leaves more disorder than a real glass has, and the composition may really crystallise or unmix. VASP then calculated the cells in r²SCAN+rVV10 at one k-point, without spin. A learned potential proposes how the ions follow a strain or a field, and directions in which it slides are pinned. That can leave one cell's modulus a fifth too high. The moduli are Voigt's averages, an upper bound. Neighbours are counted within 1.32 times the cation's usual distance to its three nearest anions, and their means are over the cations. The mean bond length averages each kind of bond's median. The formation energy is from the elements' crystals and molecules, with no correction. The electrons' responses are plain r²SCAN's. The spectrum is of independent electrons on a finer mesh, with the empty bands raised by HSE06's shift. Tauc's line is fitted where α is 30,000 to 200,000 per cm, and no gap is given where it ends well below the cells' lowest transitions. The index is at 633 nm, from ε∞ in a finite field, with that spectrum's dispersion.", "check_against_measurements": {"summary": "Against measurements on dense films and bulk glasses of oxides and oxynitrides, this method's mean error, and its root-mean-square error in a change, were: density 1% low and 5% (45 cases); Young's modulus 18% low and 21% (29 cases); index 1% high and 3% (34 cases); dielectric constant κ 3% low and 37% (76 cases); Tauc gap 13% low and 23% (31 cases, and 1 with no value). Over amorphous materials of all sorts, they were 1% high and 2% for 50 bond lengths, and 1% high and 13% for 53 coordination numbers. No formation energy or thermal conductivity was compared.", "properties": {"density": {"bar": "met", "least_change_taken_as_resolved": "12%"}, "Young's modulus": {"bar": "missed, with an error in a change of 21% (23% among films), against a bar of 11% and 64% for predicting no change", "least_change_taken_as_resolved": "26%"}, "refractive index": {"bar": "missed, with an error in a change of 4.1% among films, against a bar of 3.5% and 19% for predicting no change", "least_change_taken_as_resolved": "7%"}, "dielectric constant κ": {"bar": "missed, with an error in a change of 37% (45% among films), against a bar of 15% and 90% for predicting no change", "least_change_taken_as_resolved": "57%"}, "Tauc gap": {"bar": "missed, with an error in a change of 23%, against a bar of 9% and 39% for predicting no change", "least_change_taken_as_resolved": "26%"}, "mean bond length": {"bar": "missed, with an error in a change of 2.7% among films, against a bar of 2% and 22% for predicting no change", "least_change_taken_as_resolved": "4%"}, "mean coordination number": {"bar": "missed, with an error in a change of 13% (15% among films), against a bar of 10% and 69% for predicting no change", "least_change_taken_as_resolved": "17%"}}}, "atoms_in_the_cell": {"Al": 18, "Ge": 6, "O": 60, "Pb": 9, "Zr": 6}, "density_g_per_cm3": 4.962, "youngs_modulus_gpa": 60.039, "mean_coordination": 4.59, "mean_bond_length_angstrom": 2.012, "formation_energy_ev_per_atom": -2.66, "static_dielectric_constant": 12.025, "refractive_index": 1.896, "tauc_gap_ev": 4.39, "bulk_modulus_gpa": 52.714, "shear_modulus_gpa": 22.913, "electronic_dielectric_constant": 3.471, "hse06_gap_between_levels_at_gamma_ev": 4.487, "failures": [], "structure_from_the_learned_potential": {"cubic_cell_side_angstrom": 11.285, "positions_angstrom": {"Al": [[0.298, 11.232, 7.656], [7.903, 5.668, 0.292], [10.943, 10.586, 10.794], [1.706, 4.538, 10.072], [8.14, 9.092, 4.388], [7.157, 8.204, 1.788], [3.394, 7.757, 4.284], [0.738, 6.555, 4.342], [4.269, 1.873, 5.878], [8.703, 0.137, 6.026], [6.83, 8.287, 7.018], [9.156, 2.165, 7.926], [6.352, 6.692, 4.666], [1.542, 2.763, 7.392], [3.425, 0.358, 8.272], [2.149, 1.32, 11.15], [11.225, 2.525, 0.599], [4.69, 5.898, 11.139]], "Ge": [[3.682, 8.676, 7.147], [9.946, 4.527, 2.762], [5.302, 6.519, 8.72], [11.099, 9.316, 5.125], [6.568, 0.437, 8.386], [9.979, 4.255, 10.038]], "O": [[7.982, 7.431, 0.391], [2.948, 1.184, 1.418], [1.465, 5.139, 5.09], [8.508, 8.875, 2.719], [10.286, 3.338, 8.574], [0.623, 9.482, 0.513], [9.399, 3.95, 4.3], [3.479, 9.61, 0.505], [6.505, 2.851, 2.907], [4.606, 6.535, 4.591], [3.964, 9.32, 3.794], [5.387, 11.281, 2.4], [5.537, 7.32, 10.276], [11.092, 7.602, 5.398], [5.795, 2.638, 5.893], [3.238, 0.501, 10.089], [0.232, 10.401, 9.173], [1.513, 3.007, 11.052], [10.927, 5.95, 3.091], [6.905, 10.297, 4.28], [8.49, 5.152, 10.022], [3.17, 9.856, 8.309], [8.667, 5.044, 1.725], [5.283, 9.068, 6.465], [6.754, 5.015, 4.464], [0.097, 5.236, 10.377], [6.256, 5.013, 0.54], [4.363, 6.239, 1.58], [6.465, 9.481, 0.786], [0.668, 10.356, 6.186], [1.706, 1.086, 7.917], [4.027, 0.209, 6.446], [7.85, 1.524, 8.93], [1.924, 4.115, 8.405], [2.905, 2.879, 6.218], [7.484, 7.834, 5.414], [7.729, 8.667, 8.428], [6.552, 7.035, 2.906], [11.067, 3.271, 2.179], [2.893, 5.563, 10.87], [7.198, 11.038, 6.914], [9.359, 9.872, 5.395], [4.136, 1.258, 4.198], [6.29, 6.612, 7.312], [9.733, 2.925, 11.14], [2.001, 7.297, 3.343], [4.047, 3.886, 2.725], [9.252, 10.085, 10.895], [11.244, 9.526, 3.403], [0.381, 0.828, 0.221], [2.676, 8.066, 5.886], [4.946, 4.975, 9.434], [3.748, 7.234, 8.188], [6.258, 10.628, 9.783], [9.925, 0.695, 7.246], [8.45, 3.187, 6.702], [0.207, 2.905, 6.26], [5.059, 1.335, 8.423], [8.327, 1.219, 4.685], [5.442, 1.644, 0.412]], "Pb": [[6.268, 3.064, 10.047], [3.316, 5.225, 6.475], [1.325, 2.928, 4.352], [10.484, 8.055, 1.732], [2.342, 5.346, 1.866], [7.717, 0.483, 2.553], [2.149, 8.674, 10.2], [2.028, 10.267, 2.298], [10.16, 4.715, 6.436]], "Zr": [[4.99, 10.676, 4.672], [7.655, 9.096, 10.331], [4.636, 1.961, 2.312], [7.431, 3.098, 4.936], [4.956, 10.882, 0.287], [5.745, 4.992, 2.59]]}}, "structure_relaxed_by_dft": {"cubic_cell_side_angstrom": 11.284, "positions_angstrom": {"Al": [[0.292, 11.238, 7.659], [7.895, 5.667, 0.294], [10.947, 10.588, 10.8], [1.709, 4.551, 10.064], [8.141, 9.099, 4.383], [7.156, 8.207, 1.789], [3.396, 7.754, 4.279], [0.739, 6.554, 4.345], [4.274, 1.855, 5.89], [8.697, 0.139, 6.016], [6.83, 8.279, 7.011], [9.155, 2.163, 7.928], [6.355, 6.69, 4.663], [1.549, 2.762, 7.388], [3.42, 0.351, 8.284], [2.15, 1.328, 11.148], [11.23, 2.533, 0.6], [4.691, 5.904, 11.138]], "Ge": [[3.676, 8.673, 7.151], [9.942, 4.536, 2.763], [5.303, 6.51, 8.719], [11.105, 9.323, 5.131], [6.561, 0.44, 8.381], [9.975, 4.261, 10.037]], "O": [[7.973, 7.427, 0.392], [2.927, 1.203, 1.429], [1.461, 5.132, 5.082], [8.507, 8.885, 2.713], [10.287, 3.331, 8.578], [0.634, 9.49, 0.52], [9.392, 3.949, 4.298], [3.477, 9.61, 0.509], [6.498, 2.855, 2.901], [4.61, 6.532, 4.579], [3.972, 9.308, 3.782], [5.377, 11.278, 2.387], [5.547, 7.325, 10.271], [11.098, 7.603, 5.401], [5.804, 2.611, 5.889], [3.243, 0.501, 10.099], [0.229, 10.413, 9.177], [1.515, 3.015, 11.036], [10.911, 5.965, 3.104], [6.904, 10.303, 4.283], [8.482, 5.159, 10.02], [3.176, 9.847, 8.332], [8.658, 5.036, 1.72], [5.283, 9.063, 6.467], [6.757, 5.012, 4.467], [0.097, 5.243, 10.377], [6.25, 5.016, 0.541], [4.366, 6.239, 1.584], [6.468, 9.482, 0.786], [0.682, 10.361, 6.196], [1.705, 1.087, 7.925], [4.024, 0.19, 6.458], [7.853, 1.519, 8.933], [1.927, 4.122, 8.394], [2.911, 2.869, 6.216], [7.479, 7.839, 5.405], [7.732, 8.666, 8.42], [6.559, 7.032, 2.905], [11.075, 3.286, 2.179], [2.894, 5.583, 10.858], [7.192, 11.043, 6.902], [9.358, 9.873, 5.398], [4.141, 1.243, 4.209], [6.286, 6.605, 7.302], [9.731, 2.934, 11.15], [1.997, 7.3, 3.343], [4.03, 3.89, 2.74], [9.258, 10.071, 10.915], [11.243, 9.544, 3.405], [0.381, 0.837, 0.221], [2.675, 8.066, 5.877], [4.947, 4.967, 9.441], [3.745, 7.224, 8.19], [6.254, 10.62, 9.777], [9.921, 0.696, 7.238], [8.45, 3.188, 6.704], [0.215, 2.894, 6.253], [5.047, 1.338, 8.421], [8.344, 1.22, 4.67], [5.425, 1.648, 0.414]], "Pb": [[6.272, 3.06, 10.062], [3.32, 5.214, 6.475], [1.326, 2.908, 4.336], [10.483, 8.067, 1.721], [2.334, 5.361, 1.864], [7.715, 0.491, 2.517], [2.152, 8.638, 10.216], [2.047, 10.279, 2.307], [10.181, 4.719, 6.438]], "Zr": [[4.989, 10.663, 4.681], [7.658, 9.088, 10.326], [4.619, 1.964, 2.325], [7.439, 3.093, 4.932], [4.962, 10.88, 0.283], [5.739, 4.987, 2.599]]}}, "run_times": ["melt and quench on the learned potential PET-MAD-S 1.6, 6 runs (99 to 102 atoms): 3,964 to 5,429 s each on 4 vCPUs (AMD EPYC, Intel Xeon).", "r²SCAN+rVV10 relaxation in VASP, 6 runs (99 to 102 atoms): 470 to 1,671 s each on 16 vCPUs (AMD EPYC, Intel Xeon).", "r²SCAN response to a field in VASP, 4 runs (99 to 102 atoms): 1,391 to 2,349 s each on 16 vCPUs (AMD EPYC, Intel Xeon).", "r²SCAN response to a field in VASP (again, by damped steps, as the Born charges had missed their sum rule), 4 runs (99 to 102 atoms): 1,720 to 3,791 s each on 16 vCPUs (AMD EPYC).", "r²SCAN+rVV10 force constants in VASP, 4 runs (99 to 102 atoms): 624 to 956 s each on 16 vCPUs (AMD EPYC).", "r²SCAN+rVV10 elastic constants in VASP, 5 runs (99 to 102 atoms): 1,424 to 1,555 s each on 16 vCPUs (AMD EPYC, Intel Xeon).", "HSE06 levels in VASP, 4 runs (99 to 102 atoms): 136 to 349 s each on 16 vCPUs (AMD EPYC).", "r²SCAN optical spectrum in VASP, 4 runs (99 to 102 atoms): 481 to 931 s each on 16 vCPUs (AMD EPYC, Intel Xeon).", "r²SCAN+rVV10 elastic constants in VASP, with no result: 1,684 s on 16 vCPUs (AMD EPYC)."]}